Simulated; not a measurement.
{"formula": "LaAgSb2", "space_group": "P4/nmm", "property": "electron–phonon coupling and superconductivity", "method": {"name": "Harmonic phonons and their coupling to the electrons by linear response in PBEsol, with spin–orbit coupling, and then the isotropic Eliashberg equations, with an assumed μ* of 0.13, the conventional value (arXiv:cond-mat/9604124), which we take at the phonons' root mean square energy", "program": "dft", "known_error": "In our tests on 11 heavy superconductors it gave 0.4 to 3.4 times the measured transition temperatures, and typically 0.8 times."}, "notes": ["The mesh of phonons stands for a supercell 12 Å wide. The electrons' smearing of 0.4 eV, with which the phonons were calculated, can hide a weak charge-density wave. For the sums over the Fermi surface, the phonons and their coupling were interpolated onto a much denser mesh.", "The anisotropic transition temperature is from equations that let the gap vary over the Fermi surface, and follow the density of states away from the Fermi level.", "A transition temperature of zero means that none was found down to 0.1 K.", "It's in PBEsol since the DFT code's linear response in r²SCAN doesn't take spin–orbit coupling."], "caution": "Some of these results are doubtful; see the notes after them.", "values": {"electron_phonon_coupling_lambda": 0.31, "lambda_by_the_element_that_moves": {"La": 0.08, "Ag": 0.06, "Sb": 0.17}, "three_lowest_branches_share_of_lambda_percent": 13, "most_strongly_coupled_share_of_the_zone_that_gives_half_of_lambda_percent": 36, "superconducting_temperature_K": 0.0, "superconducting_temperature_at_other_mu_star_K": {"0.10": 0, "0.16": 0}, "superconducting_temperature_anisotropic_K": 0.18, "sommerfeld_coefficient_with_phonon_enhancement_mJ_per_K2_per_mol_of_formula_units": 4.3, "states_of_both_spins_at_fermi_level_per_eV_per_atom": 0.34, "plasma_energy_eV": 4.0, "root_mean_square_fermi_speed_1e6_m_per_s": 0.68, "coupling_weighted_logarithmic_mean_phonon_energy_meV": 11, "coupling_weighted_root_mean_square_phonon_energy_meV": 13, "lambda_times_mean_square_phonon_energy_meV2": 51, "phonon_energy_below_which_half_of_lambda_lies_meV": 12, "highest_phonon_energy_meV": 20}, "measured": ["The measured electron–phonon coupling is 0.34, from the critical temperature, with μ* = 0.1, by McMillan's formula, on a single crystal (Akiba et al., arXiv:2210.07175, 2022).", "The measured superconducting critical temperature is 0.27 K, within the charge-density-wave state, by relaxation calorimetry, on a single crystal (Akiba et al., arXiv:2210.07175, 2022).", "The measured Sommerfeld coefficient is 1.95 mJ/K² per mole of formula units, within the charge-density-wave state, above 1 K, by relaxation calorimetry, on a single crystal (Akiba et al., arXiv:2210.07175, 2022).", "The coupling isn't measured directly. It is fitted to a tunnelling spectrum, or worked out from the critical temperature with an assumed Coulomb repulsion.", "A measured coefficient includes the enhancement of the electrons' mass by phonons and by spin fluctuations.", "Measured: Sommerfeld coefficient 0.487 mJ/(K² mol of atoms) (within the charge-density-wave state, above 1 K, by relaxation calorimetry, on a single crystal).", "Measured: electron–phonon coupling constant 0.34 (single crystal, by McMillan's formula, McMillan formula with onset Tc = 0.29 K).", "Measured: plasma energy 5.01 eV (single crystal, in the basal plane, 295 K, reflectivity)."], "structure": {"origin_choice": 2, "cell": {"a": 4.388, "c": 10.976}, "sites": [["La", "2c", 0.25, 0.25, 0.2612], ["Ag", "2a", 0.75, 0.25, 0], ["Sb", "2b", 0.75, 0.25, 0.5], ["Sb", "2c", 0.25, 0.25, 0.832]], "relaxed_in": "r²SCAN+rVV10", "starting_structure": "a calculated one from the Materials Project"}, "ground_state": {"method": "r²SCAN+rVV10", "program": "dft", "energy_above_hull_meV_per_atom": 0, "magnetic_order": "none"}, "notes_on_the_results": {"notes": ["The values aren't for the structure given, but for the one to which it relaxes again in PBEsol without dispersion forces or spin–orbit coupling, where its volume is 3.4% smaller and its cell's proportions change by 3%.", "The density of states is averaged over much less than 0.1 eV, and a mean over that range differs from it.", "With an eighth of the points on the mesh for the Fermi surface, λ comes out 7% lower. That is usually mostly the coarser mesh's own error, and no error bar. The density of states on the mesh for the Fermi surface is 4% below the converged one, so λ is probably about as much too low. The figure that is given for the states at the Fermi level is the converged one, and not the mesh's. There were 2 runs, in which the phonons' mesh, the k-points and the Fermi surface's mesh stood for supercells of the following widths. At 12, 37 and 99 Å, the Fermi surface wasn't well resolved, and λ was 0.31. The run at 12, 37 and 149 Å gave this result. The phonons' own mesh wasn't refined. At q = (0, 0, 0.5), q = (0.5, 0, 0.5) and q = (0.5, 0.5, 0.5) in the reciprocal axes of the cell that is given, where a distortion would double the primitive cell, the phonons are merely interpolated, so an instability there could be missed."]}, "run_times": {"this_property": ["PBEsol single point, 2 runs (8 atoms): 7 s (64 k-points) and 17 s (432 k-points) on 4 vCPUs (AMD EPYC).", "PBEsol relaxation (8 atoms, 196 k-points, 5 steps): 16 s on 4 vCPUs (AMD EPYC).", "PBEsol+SOC DFPT electron–phonon coupling with its ground state, Boltzmann resistivity and Eliashberg equations, 2 runs (8 atoms, 216 k-points, 8-point q-mesh): 1.9 h (4,096-point fine k- and q-mesh) and 2.1 h (13,824-point fine k- and q-mesh) on 60 vCPUs (Intel Xeon).", "Together these used 244 vCPU-hours.", "Of these, the runs added for the Boltzmann equation for a metal (methods run: PBEsol, PBEsol+SOC DFPT) used 116 vCPU-hours.", "Of these, the runs added for Eliashberg theory (methods run: PBEsol+SOC DFPT) used 128 vCPU-hours.", "A calculation may also rest on runs that weren't added for it."]}}